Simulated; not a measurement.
{"formula": "CaPb3", "space_group": "Pm-3m", "property": "relaxed structure and formation energy", "method": {"name": "r²SCAN", "program": "our DFT code", "known_error": "On alloys and other crystals with few anions or none in our tests, it missed measured formation enthalpies by 0.05 eV per atom and volumes by 1.5% on average. Its competing phases and elements may have used one too. Put on one zero, their energies agreed within 0.13 meV per atom in nine of ten, but about one magnetic run in fifty ended in another state."}, "notes": ["A learned potential took the relaxation's first steps, and DFT finished it. No distortion of lower symmetry was looked for, except any that an order of spins or orbitals brings, so the crystal may be unstable against one.", "The values with spin–orbit coupling rest on a further run, with no atom moved. All the others leave it out. In our tests on six compounds, our DFT code and VASP differed by 0.01 eV per atom on average in the coupling's effect on the formation energy.", "The hull is built from a list of measured and predicted phases of these elements, in the same method. Most of those were relaxed by a learned potential and then loosely by DFT, which in a few left the potential's cell as it was.", "Without spin–orbit coupling, which lowers free atoms of Tl, Pb, Bi and Po, the cohesive energy is too high.", "The states at the Fermi level are averaged over about 0.1 eV.", "The formation energy is relative to fcc Ca and fcc Pb."], "caution": "Some of these results are doubtful; see the notes after them.", "structure": {"cell": {"a": 4.914}, "sites": [["Ca", "1a", 0, 0, 0], ["Pb", "3c", 0, 0.5, 0.5]], "relaxed_in": "r²SCAN", "before_relaxation": {"source": "a measured one from the Crystallography Open Database", "space_group": "Pm-3m", "cell": {"a": 4.891}, "sites": [["Ca", "1a", 0, 0, 0], ["Pb", "3c", 0, 0.5, 0.5]]}}, "values": {"formation_energy_eV_per_atom": -0.405, "energy_above_hull_meV_per_atom": 0, "cohesive_energy_eV_per_atom": 3.04, "band_gap_eV": 0.0, "states_at_fermi_level_per_eV_per_atom": 0.26, "unenhanced_sommerfeld_coefficient_mJ_per_K2_per_mol_of_atoms": 0.61, "density_g_per_cm3": 9.26, "volume_Å3_per_atom": 29.66, "magnetic_order": "none", "formation_energy_with_spin_orbit_eV_per_atom": -0.419, "band_gap_with_spin_orbit_eV": 0.0, "states_at_fermi_level_with_spin_orbit_per_eV_per_atom": 0.27, "dimensions_of_bonding": 3, "is_polar": false, "nearest_neighbours_Å": {"Ca–Pb": 3.47}, "neighbours": {"Ca": "12 Pb at 3.47 Å [cuboctahedron]", "Pb": "4 Ca at 3.47 Å and 8 Pb at 3.47 Å [cuboctahedron]"}, "lowest_mixture_of_other_formulas": [{"formula": "Ca3Pb7", "space_group": "C2/m", "share_of_atoms": 0.714, "formation_energy_eV_per_atom": -0.425, "structure_is_from": "Alexandria"}, {"formula": "CaPb7", "space_group": "Fm-3m", "share_of_atoms": 0.286, "formation_energy_eV_per_atom": -0.184, "structure_is_from": "Alexandria"}], "energy_above_that_mixture_meV_per_atom": -49}, "measured": ["Measured at an unlisted temperature: a = 4.891 Å (Wyckoff, The Structure of Crystals, supplement to the second edition, 1935; COD 5910096). Cells that old were often given in kX units, and so may be 0.2% too short. The relaxed volume is 1.4% larger.", "The measured melting point is 939 K (quoted by Baisanov et al., Acta Metallurgica Slovaca, 2024).", "Measured: band gap 0 eV (L1_2, a metal, no gap).", "Measured: volume 29.25 Å³/atom (diffraction)."], "notes_on_the_results": {"notes": ["Learned potentials relaxed some other structures of this formula and put them higher, and DFT didn't calculate them, so one may still be lower. The nearest is in space group R-3m, and is estimated to lie about 30 meV per atom higher.", "The relaxed crystal is itself among the listed phases, one from the Materials Project, and the Materials Project or the COD lists a sample in its space group.", "No moments survive from a start with parallel spins."]}, "run_times": {"relaxation_and_ground_state": ["Our DFT code, r²SCAN single point, 3 runs (4 atoms): from 5 s (256 k-points, light settings) to 8 s (5×5×5 k-mesh, spin-polarised) on 4 vCPUs (AMD EPYC), summing to 19 s.", "Our DFT code, r²SCAN relaxation, 2 runs (4 atoms): 9 s (500 k-points, 4 steps) and 15 s (2,048 k-points, 3 steps) on 4 vCPUs (AMD EPYC).", "Our DFT code, r²SCAN single point with band energies (4 atoms, 500 k-points, bands at 85 k-points): 7 s on 4 vCPUs (AMD EPYC).", "Our DFT code, r²SCAN single point with density of states (4 atoms, 1,372 k-points): 9 s on 4 vCPUs (AMD EPYC).", "Our DFT code, r²SCAN+SOC single point with density of states (4 atoms, 1,372 k-points): 8 s on 16 vCPUs (AMD EPYC).", "Together these used 6.1 vCPU-minutes."]}}